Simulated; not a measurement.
{"formula": "RbF", "space_group": "Fm-3m", "property": "the thermal expansion, the Grüneisen parameter, and the volume and bulk modulus when warm", "method": {"name": "quasi-harmonic phonons, starting from the crystal as relaxed in r²SCAN", "program": "The DFT code; the learned potential PET-OMAD; the learned potential PET-MAD; the learned potential PET-OMat", "settings": {"functional": "r2SCAN", "axes": false}, "run_in": "r²SCAN", "by_quantity": ["bulk modulus: r²SCAN, Reuss's bound at 300 K", "Grüneisen parameter, linear thermal expansion: r²SCAN, quasi-harmonic to first order, at 300 K", "heat capacity: r²SCAN, quasi-harmonic to first order, at constant pressure, with the electrons' part, if any, at 300 K"], "in_general": "Phonons at a few wavevectors are calculated with the crystal pulled and pushed, after relaxing it in the chosen functional. Grüneisen's relation gives the expansion, at the volume of 0 K. Further anharmonicity and magnetic disorder are left out. For 50 simple crystals at 300 K, PBEsol and r²SCAN were typically 5–10% off measurement, and one time in ten a quarter off (Adachi, 2009; Corruccini and Gniewek, 1961; others). The DFT code gives the forces and stresses. Our own scripts take the compliance and the phonons by finite differences, and sum over the modes. Learned potentials, on structures that they relaxed, usually guide the choice of wavevectors and swelling.", "caveats": ["Learned potentials only chose its wavevectors and screened its stability.", "Here the full approximation takes each frequency as a straight line in the strain. In our test on seven cubic crystals, a fifth to a third of its rise over the first-order value came from that simplification.", "This first-order formula was chosen here over the full quasi-harmonic one because it matched measured expansions better, and this crystal may have been among those compared."]}, "caution": "Some of these results are doubtful; see the notes after them.", "values": {"mean_linear_thermal_expansion_at_300_K_by_r²SCAN_in_10⁻⁶/K": 31.3, "mean_linear_thermal_expansion_from_300_to_1000_K_by_r²SCAN_in_10⁻⁶/K": null, "mean_Grüneisen_parameter_at_300_K_by_r²SCAN": 1.54, "thermal_pressure_coefficient_at_300_K_by_r²SCAN_in_MPa/K": 2.73, "Reuss_bulk_modulus_at_300_K_by_r²SCAN_in_GPa": "26.4 (and 30.3 at 0 K without vibrations)", "heat_capacity_at_constant_pressure_at_300_K_by_r²SCAN_in_J/(K·mol_of_atoms)": 25.1, "volume_at_300_K_with_vibrations_by_r²SCAN_in_Å³_per_atom": "23.07 (and 22.38 without them)", "mean_linear_thermal_expansion_at_300_K_in_the_full_quasi-harmonic_approximation_by_r²SCAN_in_10⁻⁶/K": null, "share_of_the_positive_part_of_the_expansion_at_300_K_that_modes_with_a_negative_Grüneisen_parameter_cancel_by_r²SCAN_in_%": 5}, "structure": {"cell": {"a": 5.636}, "sites": [["Rb", "4a", 0, 0, 0], ["F", "4b", 0.5, 0.5, 0.5]], "relaxed_in": "r²SCAN", "starting_structure": "a measured one from the Crystallography Open Database"}, "notes_on_the_results": {"notes": ["Thermal expansion, quasi-harmonic to first order, in the DFT code with r²SCAN. The phonons are frozen waves at 5 special wavevectors, in supercells of up to 8 atoms, with the crystal pulled and pushed by up to 0.8%. The wavevectors were chosen by the learned potentials PET-OMAD and PET-MAD, which give 38.1 and 45.1 × 10⁻⁶/K for the mean coefficient, on structures that the potentials relaxed and DFT didn't. In our tests such a set typically missed a denser one's mean coefficient by 1%, and one time in ten by 4%.", "At 300 K the mean linear coefficient is 31.3 × 10⁻⁶/K. The mean coefficient is 23.0 at 100 K, 29.7 at 200 K, 31.9 at 400 K and 32.2 at 500 K. By 700 K its mean length has changed by over 1.7%, beyond which this first-order theory isn't trusted. At face value, and if the crystal stays solid, it gives 32.5 at 700 K, 32.6 at 1000 K, 32.6 at 1300 K and an average of 32.3 from 300 to 1000 K, which isn't counted as a result. The modes and the stiffness are kept as at 0 K, so a real crystal's coefficient usually rises further when hot.", "At 300 K the coefficient is the mean Grüneisen parameter, 1.54, times the heat capacity, 1.77 J/(K cm³), over three times the bulk modulus, 29.0 GPa by Reuss's bound, all at the volume that zero-point motion gives at 0 K. The first two multiply to the thermal pressure coefficient, by which the pressure rises at fixed volume: 2.73 MPa/K. The full quasi-harmonic approximation, which lets the crystal soften as it swells, gives 39.3 × 10⁻⁶/K, which differs by over 15%, and so isn't counted as a result. In our test on alkali halides it was, in PBEsol, 30 to 60% above measurement, and in r²SCAN 10 to 25%, while the first-order value was within 10% in both. Here the full approximation takes each frequency as a straight line in the strain. In our test on seven cubic crystals, a fifth to a third of its rise over the first-order value came from that simplification.", "The lower half of the modes, at 77 cm⁻¹ on average and with 93% of their kinetic energy on Rb, have a Grüneisen parameter of 1.03, and add 10.7 × 10⁻⁶/K to the mean coefficient. For the upper half (180 cm⁻¹, 93% on F) those are 2.09 and 20.6. In our test, a finer set of wavevectors typically moved such a parameter by under 0.1, but by up to 0.4, and a frequency by up to 6%. Modes with a negative Grüneisen parameter cancel 5% of what the rest adds.", "Zero-point motion changes the static crystal's volume by +1.00%, and warming to 300 K by a further +2.08%, which makes 23.07 Å³ per atom. That takes the bulk modulus from the static crystal's 30.3 GPa to 26.4. The heat capacity at 300 K is 24.0 J/(K·mol of atoms) at constant volume, and 25.1 at constant pressure.", "The calculated modes' frequencies follow, in cm⁻¹ at the volume of 0 K, with each one's Grüneisen parameter under an even pressure in brackets. At q = (1/4, 1/4, 1/4), which stands for 12.5% of the zone: 2 × 51 (2.27), 80 (1.31), 2 × 157 (2.49), 258 (1.20). At q = (1/2, 0, 0), which stands for 12.5% of the zone: 2 × 40 (−1.14), 96 (2.43), 2 × 157 (2.62), 228 (1.11). At q = (3/4, 1/4, 1/4), which stands for 37.5% of the zone: 64 (1.00), 82 (1.41), 104 (0.86), 159 (2.47), 164 (2.32), 206 (1.44). At q = (1/2, 1/2, 0), which stands for 25.0% of the zone: 67 (−0.46), 71 (2.44), 106 (1.73), 159 (2.32), 163 (2.47), 226 (1.26). At W, which stands for 12.5% of the zone: 2 × 85 (−0.20), 86 (1.88), 2 × 167 (2.30), 181 (1.88). Here q is in the reciprocal axes of the conventional cell.", "In DFT the crystal is stable at the wavevectors that were calculated, near the volume that zero-point motion gives it, and hasn't been tested elsewhere. It is stable throughout the zone in the learned potentials PET-OMAD, PET-MAD and PET-OMat, on structures that the potentials relaxed and DFT didn't. Left out are defects, melting and other changes of phase, and any anharmonicity beyond the modes' shift with strain."], "on_the_method": {"caveats": ["The wavevectors were chosen by the learned potentials PET-OMAD and PET-MAD, which give 38.1 and 45.1 × 10⁻⁶/K for the mean coefficient, on structures that the potentials relaxed and DFT didn't. In our tests such a set typically missed a denser one's mean coefficient by 1%, and one time in ten by 4%.", "The full quasi-harmonic approximation, which lets the crystal soften as it swells and here, as a simplification, takes each frequency as a straight line in the strain, gives 39.3 × 10⁻⁶/K, which differs by over 15%, and so isn't counted as a result. In our test on alkali halides it was, in PBEsol, 30 to 60% above measurement, and in r²SCAN 10 to 25%, while the first-order value was within 10% in both.", "For the upper half (180 cm⁻¹, 93% on F) those are 2.09 and 20.6. In our test, a finer set of wavevectors typically moved such a parameter by under 0.1, but by up to 0.4, and a frequency by up to 6%."]}}, "run_times": {"this_calculation": ["The learned potential PET-OMAD, relaxation, and quasi-harmonic phonons in supercells (2-atom unit cell): 24 s on 4 vCPUs (AMD EPYC).", "The learned potential PET-MAD, relaxation, and quasi-harmonic phonons in supercells (2-atom unit cell): 29 s on 4 vCPUs (AMD EPYC).", "The learned potential PET-OMat, relaxation, and quasi-harmonic phonons in supercells (2-atom unit cell): 16 s on 4 vCPUs (AMD EPYC).", "r²SCAN single point, 18 runs: from 1 s (2 atoms, 8×8×8 k-mesh) to 14 s (8 atoms, 4×4×4 k-mesh) on 4 vCPUs (Intel Xeon), summing to 2.5 min.", "Together these used 15 vCPU-minutes."]}}